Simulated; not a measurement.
{"formula": "Y2Ag3Cd3", "space_group": "R3m", "property": "Bader charges", "method": {"name": "r²SCAN, with Bader's analysis of the density", "program": "our DFT code", "known_error": "In our tests on over 100 crystals, our DFT code's and VASP's mean charges of an element differed by 0.01 e in the median, and by about 0.3 e at most, in perchlorates, where our DFT code's match a calculation with all the electrons."}, "notes": ["Sites are numbered by element in the order of the structure's list, and are given only where an element's atoms differ by 0.05 e or more.", "A Bader charge is not an oxidation state: in a salt it's usually smaller, and in an alloy it also counts how the atoms share the space.", "Our own script averages the atoms' charges, and gives any maximum of the density on a bond between two like atoms of a non-metal or metalloid to those atoms.", "Electrons between the atoms, as in an electride, count as an atom's unless the density has a maximum there."], "structure": {"cell": {"a": 4.938, "c": 24.186}, "sites": [["Y", "3a", 0, 0, 0], ["Y", "3a", 0, 0, 0.4947], ["Ag", "3a", 0, 0, 0.1238], ["Ag", "3a", 0, 0, 0.3708], ["Ag", "3a", 0, 0, 0.8731], ["Cd", "3a", 0, 0, 0.2462], ["Cd", "3a", 0, 0, 0.6216], ["Cd", "3a", 0, 0, 0.7484]], "relaxed_in": "r²SCAN", "starting_structure": "a calculated one from the Alexandria database"}, "values": {"mean_charges_e": {"Y": 1.64, "Ag": -0.8, "Cd": -0.3}, "charges_of_unlike_sites_e": {"Ag1": -0.8, "Ag2": -0.84, "Ag3": -0.76, "Cd1": -0.17, "Cd2": -0.55, "Cd3": -0.17}, "mean_basin_volumes_Å3": {"Y": 15.9, "Ag": 23.6, "Cd": 22.5}}, "ground_state": {"method": "r²SCAN", "program": "our DFT code", "energy_above_hull_meV_per_atom": 2, "magnetic_order": "none"}, "run_times": {"this_property": ["Our DFT code, r²SCAN single point with Bader charges (8 atoms, 500 k-points): 41 s on 4 vCPUs (Intel Xeon)."]}}